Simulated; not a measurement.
{"formula": "Tl2MnSb2Se6", "space_group": "C2/m", "property": "Bader charges", "method": {"name": "r²SCAN+rVV10, with Bader's analysis of the density", "program": "our DFT code", "known_error": "In our tests on over 100 crystals, our DFT code's and VASP's mean charges of an element differed by 0.01 e in the median, and by about 0.3 e at most, in perchlorates, where our DFT code's match a calculation with all the electrons."}, "notes": ["A Bader charge is not an oxidation state: in a salt it's usually smaller, and in an alloy it also counts how the atoms share the space.", "Our own script averages the atoms' charges, and gives any maximum of the density on a bond between two like atoms of a non-metal or metalloid to those atoms.", "Electrons between the atoms, as in an electride, count as an atom's unless the density has a maximum there.", "The values leave out spin–orbit coupling.", "The remaining notes are on the crystal's structure and ground state.", "Without a U, r²SCAN+rVV10 can turn an insulating sulfide or selenide with moments into a metal, as r²SCAN did GaV₄S₈ in our tests, though most such metals had no gap in HSE06 either.", "r²SCAN+rVV10 can give a metal moments that are too large, or that the real one lacks, and can choose the wrong order."], "structure": {"cell": {"a": 6.826, "b": 11.846, "c": 7.836, "beta": 108.39}, "sites": [["Tl", "4g", 0, 0.1762, 0], ["Mn", "2c", 0, 0, 0.5], ["Sb", "4h", 0, 0.3311, 0.5], ["Se", "4i", 0.2381, 0, 0.2959], ["Se", "8j", 0.2321, 0.1519, 0.7079]], "relaxed_in": "r²SCAN+rVV10", "starting_structure": "a calculated one from the Alexandria database"}, "values": {"mean_charges_e": {"Tl": 0.55, "Mn": 1.17, "Sb": 1.06, "Se": -0.73}, "mean_basin_volumes_Å3": {"Tl": 29.5, "Mn": 11.5, "Sb": 21.0, "Se": 30.9}}, "ground_state": {"method": "r²SCAN+rVV10", "program": "our DFT code", "energy_above_hull_meV_per_atom": 51, "magnetic_order": "ferromagnetic"}, "run_times": {"this_property": ["Our DFT code, r²SCAN+rVV10 single point with Bader charges (11 atoms, 360 k-points, spin-polarised): 2.7 min on 16 vCPUs (Intel Xeon)."]}}